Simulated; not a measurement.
{"formula": "Y3NiPt2Pb3", "space_group": "P-62m", "property": "relaxed structure and formation energy", "method": {"name": "r²SCAN", "program": "our DFT code", "known_error": "On alloys and other crystals with few anions or none in our tests, it missed measured formation enthalpies by 0.05 eV per atom and volumes by 1.5% on average. Its competing phases and elements may have used any of our builds. Put on one zero, their energies agreed within 0.13 meV per atom in nine of ten, but about one magnetic run in fifty ended in another state."}, "notes": ["A learned potential took the relaxation's first steps, and DFT finished it. No distortion of lower symmetry was looked for, except any that an order of spins or orbitals brings, so the crystal may be unstable against one.", "The values with spin–orbit coupling rest on a further run, with no atom moved. All the others leave it out. In our tests on six compounds, our DFT code and VASP differed by 0.01 eV per atom on average in the coupling's effect on the formation energy.", "The hull is built from a list of measured and predicted phases of these elements, in the same method. Most of those were relaxed by a learned potential and then loosely by DFT, which in a few left the potential's cell as it was.", "In our tests the cohesive energies of 22 transition metals missed by 0.4 eV per atom on average, and a compound carries its elements' errors in proportion.", "Without spin–orbit coupling, which lowers free atoms of Tl, Pb, Bi and Po, the cohesive energy is too high.", "The states at the Fermi level are averaged over about 0.1 eV.", "The formation energy is relative to hcp Y (ferromagnetic in r²SCAN, unlike the real metal; the moments lower that metal by about 40 meV per Y atom), ferromagnetic fcc Ni, fcc Pt and fcc Pb.", "Our list of phases has no other structure of this formula, so none was compared."], "structure": {"cell": {"a": 7.69, "c": 3.853}, "sites": [["Y", "3f", 0.4039, 0, 0], ["Ni", "1a", 0, 0, 0], ["Pt", "2d", "1/3", "2/3", 0.5], ["Pb", "3g", 0.7469, 0, 0.5]], "relaxed_in": "r²SCAN", "before_relaxation": {"source": "a guess, made by putting other elements into another crystal's structure, and relaxing or resizing it with learned potentials", "space_group": "P-62m", "cell": {"a": 7.745, "c": 3.807}, "sites": [["Y", "3f", 0.4076, 0, 0], ["Ni", "1a", 0, 0, 0], ["Pt", "2d", "1/3", "2/3", 0.5], ["Pb", "3g", 0.7478, 0, 0.5]]}}, "values": {"formation_energy_eV_per_atom": -0.851, "energy_above_hull_meV_per_atom": 0, "cohesive_energy_eV_per_atom": 4.94, "band_gap_eV": 0.0, "states_at_fermi_level_per_eV_per_atom": 0.42, "unenhanced_sommerfeld_coefficient_mJ_per_K2_per_mol_of_atoms": 0.98, "density_g_per_cm3": 11.25, "volume_Å3_per_atom": 21.93, "magnetic_order": "none", "formation_energy_with_spin_orbit_eV_per_atom": -0.838, "band_gap_with_spin_orbit_eV": 0.0, "states_at_fermi_level_with_spin_orbit_per_eV_per_atom": 0.4, "dimensions_of_bonding": 3, "is_polar": false, "nearest_neighbours_Å": {"Ni–Pb": 2.74, "Pt–Pb": 2.92, "Y–Pt": 3.03}, "neighbours": {"Y": "4 Pt at 3.03 Å, 1 Ni at 3.11 Å and 6 Pb (2 at 3.27 and 4 at 3.33 Å)", "Ni": "6 Pb at 2.74 Å and 3 Y at 3.11 Å", "Pt": "3 Pb at 2.92 Å and 6 Y at 3.03 Å", "Pb": "2 Ni at 2.74 Å, 2 Pt at 2.92 Å, 6 Y (2 at 3.27 and 4 at 3.33 Å) and 2 Pb at 3.37 Å"}, "shortest_distances_of_other_pairs_Å": {"Y–Y": 3.85, "Ni–Ni": 3.85, "Pt–Pt": 3.85}, "lowest_mixture_of_other_formulas": [{"formula": "Y3Pt2Pb3", "space_group": "P-62m", "share_of_atoms": 0.533, "formation_energy_eV_per_atom": -0.914, "structure_is_by_analogy": true}, {"formula": "YPtPb", "space_group": "P-62m", "share_of_atoms": 0.267, "formation_energy_eV_per_atom": -0.967, "structure_is_by_analogy": true}, {"formula": "YNi5", "space_group": "P6/mmm", "share_of_atoms": 0.133, "formation_energy_eV_per_atom": -0.292, "structure_is_from": "the Materials Project"}, {"formula": "YPb2", "space_group": "Cmcm", "share_of_atoms": 0.067, "formation_energy_eV_per_atom": -0.511, "structure_is_from": "the Materials Project"}], "energy_above_that_mixture_meV_per_atom": -32}, "notes_on_the_results": {"notes": ["The relaxed crystal is itself among the listed phases, one built by analogy with a form of Y₃NiPt₂In₃.", "No lower state came from starting with parallel or opposed spins."]}, "run_times": {"relaxation_and_ground_state": ["The learned potential PET-OMat, first guess at the structure, which DFT may not use (9 atoms): 15 s on 4 vCPUs (AMD EPYC).", "Our DFT code, r²SCAN single point, 9 runs (9 atoms): from 6 s (250 k-points, light settings) to 24 s (225 k-points, spin-polarised, light settings) on 4 vCPUs, summing to 2.3 min.", "Our DFT code, r²SCAN single point, 3 runs (18 atoms, spin-polarised, light settings): from 15 s (5×5×5 k-mesh) to 53 s (180 k-points) on 16 vCPUs (Intel Xeon), summing to 1.8 min.", "Our DFT code, r²SCAN relaxation (9 atoms, 250 k-points, 5 steps): 26 s on 4 vCPUs (Intel Xeon).", "Our DFT code, r²SCAN single point with band energies (9 atoms, 250 k-points, bands at 128 k-points): 17 s on 16 vCPUs (Intel Xeon).", "Our DFT code, r²SCAN single point with density of states (9 atoms, 128 k-points, 1,024-point k-mesh for the density of states): 24 s on 4 vCPUs (Intel Xeon).", "Our DFT code, r²SCAN+SOC single point with density of states (9 atoms, 128 k-points, 1,024-point k-mesh for the density of states): 87 s on 16 vCPUs (Intel Xeon).", "Together these used 69 vCPU-minutes."]}}